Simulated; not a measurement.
{"formula": "VMo5Si2", "space_group": "P-4m2", "property": "electric field gradients and quadrupole couplings", "method": {"name": "r²SCAN", "program": "dft", "known_error": "In our tests on 74 crystals, 83 quadrupole couplings of various elements lay typically 10% from the measured ones, and within 25% four times in five, though small ones can be far off."}, "notes": ["The gradients are for atoms at rest. Vzz is the tensor's principal value of largest size. A coupling is the size of eQVzz/h, for the isotope's tabulated quadrupole moment Q (Stone, IAEA, INDC(NDS)-0833, 2021). A site's number counts its element's sites in the structure's order."], "caution": "Some of these results are doubtful; see the notes after them.", "values": {"sites": {"V": {"Vzz_1e21_V_per_m2": 0.07, "asymmetry": 0.0, "Vzz_axis": "along c (towards a neighbouring Mo)", "isotope": "51V", "quadrupole_coupling_size_MHz": 0.092, "highest_NQR_line_MHz": 0.02}, "Mo1": {"Vzz_1e21_V_per_m2": 8.68, "asymmetry": 0.0, "isotope": "95Mo", "quadrupole_coupling_size_MHz": 4.61, "highest_NQR_line_MHz": 1.38}, "Mo2": {"Vzz_1e21_V_per_m2": 6.0, "asymmetry": 0.25, "isotope": "95Mo", "quadrupole_coupling_size_MHz": 3.19, "highest_NQR_line_MHz": 0.947}, "Si": {"Vzz_1e21_V_per_m2": -0.56, "asymmetry": 0.29}}}, "structure": {"cell": {"a": 4.877, "c": 4.798}, "sites": [["V", "1a", 0, 0, 0], ["Mo", "1d", 0, 0, 0.5], ["Mo", "4k", 0.2493, 0.5, 0.2496], ["Si", "2g", 0, 0.5, 0.7537]], "relaxed_in": "r²SCAN", "starting_structure": "a calculated one from the Open Quantum Materials Database"}, "ground_state": {"method": "r²SCAN", "program": "dft", "energy_above_hull_meV_per_atom": 0, "magnetic_order": "none"}, "notes_on_the_results": {"notes": ["At V, a coarser mesh of k-points changes the gradient by 21%.", "By Löwdin's projections, V's d orbitals hold 3.97 electrons, and dxy + dx²−y² − (dxz + dyz)/2 − dz² is −0.06, with z along the axis of Vzz. These counts move charge from anions to cations, so they compare only between sites with like neighbours, and to about 0.03 electron. A positive imbalance makes Vzz more positive, but uneven p orbitals, which aren't counted, often outweigh it.", "At Mo1, Mo2 and Si, a coarser mesh of k-points may change the gradient by up to a quarter, or by 0.04 × 10²¹ V/m² where it is small."]}, "run_times": {"this_property": ["r²SCAN single point with electric field gradients (8 atoms, 3,528 k-points): 17 s on 16 vCPUs (AMD EPYC).", "r²SCAN single point with electric field gradients (8 atoms, 1,600 k-points): 32 s on 4 vCPUs (AMD EPYC).", "r²SCAN single point (8 atoms, 700 k-points): 24 s on 4 vCPUs (AMD EPYC).", "Together these used 8.3 vCPU-minutes."]}}